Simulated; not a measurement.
{"formula": "TbScO3", "space_group": "Pnma", "property": "the gap and the moments in a hybrid functional", "method": {"name": "a hybrid functional, starting from the crystal as relaxed in r²SCAN", "program": "dft", "settings": {"hybrid": "r2SCANh"}, "run_in": "r²SCANh", "as_run": ["The DFT code calculated the crystal as relaxed in r²SCAN, with no atom moved, in r²SCANh, which has 10% exact exchange at every range, with the rest of exchange and correlation from r²SCAN."], "in_general": "Bands and any moments are made self-consistent in the hybrid from the ground state's magnetic order, with atoms held and without spin–orbit coupling. The less a crystal screens, the more exact exchange it needs. In our tests against 125 nonmagnetic solids' measured gaps, HSE06 was mostly nearer where PBE0 gave under 5 eV, which averaged 0.5 too wide. PBE0 was nearer above. Beyond 6.5 eV both fell short. The DFT code gives the levels and the moments, and our own scripts find the band edges among them.", "caveats": ["The 4f electrons of Tb are held in the core, so these bands lack their levels, some of which may really lie inside a gap.", "Our PAW files hold the 4f electrons of Tb in the core, as those of a trivalent ion, so its 4f moments and levels are left out unless a method treats that shell by name."]}, "notes": ["The DFT code calculated the crystal as relaxed in r²SCAN, with no atom moved, in r²SCANh, which has 10% exact exchange at every range, with the rest of exchange and correlation from r²SCAN.", "The 4f electrons of Tb are held in the core, so these bands lack their levels, some of which may really lie inside a gap."], "structure": {"cell": {"a": 5.726, "b": 7.915, "c": 5.434}, "sites": [["Tb", "4c", 0.063, 0.25, 0.4802], ["Sc", "4a", 0, 0, 0], ["O", "4c", 0.4464, 0.25, 0.627], ["O", "8d", 0.1945, 0.5664, 0.6919]], "relaxed_in": "r²SCAN", "starting_structure": "a measured one from the Crystallography Open Database"}, "values": {"band_gap_by_r²SCANh_in_eV": 6.03}, "notes_on_the_results": {"notes": ["Band gap (r²SCANh): 6.03 eV, direct, at Γ. r²SCAN's own gap is 5.07 eV, and direct."]}, "run_times": {"this_calculation": ["r²SCANh single point with band energies (20 atoms, 24 k-points, bands at 4 k-points): 78 s on 16 vCPUs (AMD EPYC)."]}}